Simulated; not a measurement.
{"subject": "A step of wet etching: the Si–Sb bond of SiF₃–SbH₂, attacked in water by water, with 3 further water molecules", "context": "The cluster is a free molecule that stands for one site of antimony-doped silicon, with no lattice to hold it. The etchant is met in rinses and every aqueous bath. Clusters and etchants are crossed systematically, so this needn't be a workable etch, and one step's rate isn't a film's etch rate.", "cluster_smiles": "F[Si:1](F)(F)[SbH2:2]", "etchant_smiles": "[OH2:3]", "numbered_atoms": "1 is the centre, 2 leaves it, and 3 or an atom like it attacks. Protons on N, O, S and halogens are free to move, so the names are of the starting forms.", "total_charge": 0, "method": {"search": "A learned potential (OrbMol-v2), with a correction for the solvent that we fitted to DFT, searched at random for the complexes, intermediates and saddles, with protons passing directly or by way of the other molecules. It kept only paths on which the named etchant breaks the named bond, though a water may bind the centre too, and which leave the cluster's other bonds whole. So an attack by another of the molecules, on another bond or on a capping group may be faster. Most of that search ran on a quicker network that we taught to copy the potential, which then refined the lowest. All structures are closed shells, so no path by way of radicals, or of the solid's own electrons and holes, was searched.", "structures_and_vibrations": "B3LYP-D4 in PySCF, in a C-PCM continuum of water with SMD's radii (but at least 2 Å for metals), then converged the lowest candidates, followed each saddle downhill to both its ends by relaxations in short steps, and gave the vibrations, by differences of its forces. Its basis is def2-SVP on H to F, and def2-TZVP on heavier atoms without the main groups' f functions, with diffuse functions on N, chalcogens and halogens. Every structure, vibration and energy here is from DFT or beyond. ", "energies": "Final energies are single points by PySCF, in the def2-TZVPD basis with density fitting, in SMD's continuum of water at 25 °C, with SMD18's radii for Br and I and at least 2 Å for each metal. Elements past Kr have def2's scalar-relativistic core potentials, and there is no other relativity, no spin–orbit coupling and no counterpoise correction. The second continuum is C-PCM, with 1.2 times the van der Waals radii (1.32 Å for H, and at least 2.4 Å for metals) and no surface tensions. The values in a vacuum are on the same structures. There most ions with two or more negative charges don't bind their last electrons, which only the basis holds in. CCSD(T) is a composite estimate of its basis limit in a vacuum, with ωB97M-V's solvation energy added: Hartree–Fock in quadruple zeta, MP2's correlation extrapolated from triple and quadruple zeta (both by PySCF), and Psi4's DLPNO-CCSD(T) less its local MP2 in triple zeta, with its normal cut-offs, but for a tight one on pairs and looser ones on triples. The bases are jun-cc-pV(n+d)Z for H, B to F and Al to Cl, cc-pwCVnZ for the d block, and aug-cc-pwCVnZ less its highest diffuse shell for the heavier p block, with core potentials from Cu on. The d block's outer cores and the heavier p block's d shells are correlated, and other cores are frozen. On 14 small reactions of ours, the local approximation was 0.014 eV (0.6% of their mean size) from canonical CCSD(T) on average, and at most 0.04 eV (3%), and bound every complex a little too weakly.", "charges_and_bond_orders": "Charges, Wiberg's bond orders (both in intrinsic atomic orbitals) and frontier levels are ωB97M-V's in SMD. Atoms are numbered by their lines in that point's own structure, and angles are in degrees.", "free_energies": "A free energy adds to each method's energy the zero-point and thermal terms of a rigid rotor and harmonic oscillator, with Grimme's free-rotor entropy for soft modes, at 1 mol/L. Each state is the lowest arrangement that was found for it, with no symmetry number or entropy of conformers, so values are for one bond. Changes of conformer and of hydrogen bonds, the moves of protons away from an intermediate's centre or within the reactants' and products' complexes, and a metal's uptake of water are all taken to be fast.", "barriers_and_rates": "The barrier is the largest rise in free energy along the path, from the separate reactants, their complex, or any intermediate that is reached before that rise's top. B3LYP-D4, with estimated thermal terms, judges which minima off the path are so reached. But where such a minimum seemed deep enough to raise the barrier, and its way in lay within about 30 kJ/mol of that top, ωB97M-V at 25 °C settles it for all methods. Every method's barrier is along the path that is lowest by ωB97M-V, which needn't be its own lowest. Rates are Eyring's, with no tunnelling or recrossing. The continuum is that of pure water at 25 °C at every temperature, which is a rough stand-in for a hot or concentrated bath, and its own entropy is counted in the energy. Bringing molecules together costs a gas's entropy here, so a barrier from the separate reactants probably grows too fast with temperature, by roughly 15 kJ/mol in 100 K, and these rates give no reliable activation energy."}, "known_errors": "These calculations missed their check against measurements, in every method. On 31 measured rates of molecules in water, ωB97M-V's barriers are 13 kJ/mol (17%) off on average, which is over a hundredfold in rate. It orders 49 of 53 clearly different pairs of molecules' rates rightly, but its differences are about as far off as the measured ones are large. Against 19 etch rates of Si, Ge and their compounds, each taken as one site's barrier, it's 27 kJ/mol (30%) off, and orders only 16 of 21 clear pairs rightly, so it doesn't predict selectivities. Its 22 activation energies are 30 kJ/mol (51%) too low on average. No molecule tested an oxidation, fluoride's attack on Si, or any bond of Si or Ge but Si–O, and nothing tested HfO₂, ZrO₂, a low-k film or any III–V compound but AlN. In our own tests, three new searches in place of the one, with an earlier and less thorough way of following them up, moved 102 barriers by 4 kJ/mol (6%) on average, 13 of them by over 10, and by at most 26. Converging and vibrating the structures again in a triple-zeta basis on every atom moved 21 smaller cases' barriers by 1.2 kJ/mol (1.4%) on average, and by at most 4. The forces leave out the grid's response. Adding it, on a finer grid, moved 34 structures' free energies by 0.3 kJ/mol on average (0.4% of a typical barrier), and by at most 3.", "separate_reactants": {"about": "The zero of every level is the cluster alone at 1 mol/L, and the etchant together with its waters at 13.8 mol/L, which is pure water's 55.3 shared among such clusters, each in the continuum.", "cluster": {"centre": "Si2", "centre's_charge": 1.63, "centre's_neighbours": [{"atoms": "Si2–Sb5", "group": "SbH₂, which leaves", "length_ang": 2.571, "bond_order": 0.98, "charge": 0.29}, {"atoms": "Si2–F1", "group": "F", "length_ang": 1.61, "bond_order": 0.63, "charge": -0.58, "hydrogen_bonds_accepted": 0, "angle_from_the_leaving_atom": 114}, {"atoms": "Si2–F3", "group": "F", "length_ang": 1.61, "bond_order": 0.63, "charge": -0.58, "hydrogen_bonds_accepted": 0, "angle_from_the_leaving_atom": 117}, {"atoms": "Si2–F4", "group": "F", "length_ang": 1.61, "bond_order": 0.63, "charge": -0.58, "hydrogen_bonds_accepted": 0, "angle_from_the_leaving_atom": 113}], "highest_filled_eV": -9.623, "lowest_empty_eV": 0.764}, "etchant_with_its_waters": {"molecules": "4 H₂O", "highest_filled_eV": -11.552}}, "mechanism": "associative: the centre takes a new group, and the bond breaks afterwards", "lowest_path_found": [{"point": "the reactants' complex", "molecules": "SbSiH₂F₃ + 4 H₂O", "free_energy_at_25_C_kJ_per_mol": {"ωB97M-V": 26.9, "PBE0-D3(BJ)": 29.9, "r²SCAN-D4": 26.1, "LC-ωPBE-D3(BJ)": 28.3, "CCSD(T)": 31.3, "ωB97M-V in C-PCM": 28.2}, "energy_without_thermal_terms_by_ωB97M-V_kJ_per_mol": -18.7, "centre": "Si2", "centre's_charge": 1.61, "centre's_neighbours": [{"atoms": "Si2–Sb5", "group": "SbH₂, which leaves", "length_ang": 2.571, "bond_order": 0.97, "charge": 0.26}, {"atoms": "Si2–F1", "group": "F", "length_ang": 1.611, "bond_order": 0.63, "charge": -0.58, "hydrogen_bonds_accepted": 0, "angle_from_the_leaving_atom": 117}, {"atoms": "Si2–F3", "group": "F", "length_ang": 1.626, "bond_order": 0.61, "charge": -0.6, "hydrogen_bonds_accepted": 0, "angle_from_the_leaving_atom": 108}, {"atoms": "Si2–F4", "group": "F", "length_ang": 1.611, "bond_order": 0.63, "charge": -0.58, "hydrogen_bonds_accepted": 0, "angle_from_the_leaving_atom": 121}]}, {"point": "saddle 1", "what": "Between the two ends of its descents, Si2–O9 forms and H19 moves from O9 to O7.", "unstable_mode_per_cm": "195i", "that_mode_mostly_changes": ["Si2–O9"], "free_energy_at_25_C_kJ_per_mol": {"ωB97M-V": 57.6, "PBE0-D3(BJ)": 62.2, "r²SCAN-D4": 55.1, "LC-ωPBE-D3(BJ)": 59.6, "CCSD(T)": 62.9, "ωB97M-V in C-PCM": 55.3}, "energy_without_thermal_terms_by_ωB97M-V_kJ_per_mol": 11.8, "centre": "Si2", "centre's_charge": 1.65, "centre's_neighbours": [{"atoms": "Si2–Sb5", "group": "SbH₂, which leaves", "length_ang": 2.599, "bond_order": 0.93, "charge": 0.15}, {"atoms": "Si2–F1", "group": "F", "length_ang": 1.626, "bond_order": 0.6, "charge": -0.57, "hydrogen_bonds_accepted": 1, "angle_from_the_leaving_atom": 100}, {"atoms": "Si2–F3", "group": "F", "length_ang": 1.618, "bond_order": 0.62, "charge": -0.58, "hydrogen_bonds_accepted": 0, "angle_from_the_leaving_atom": 101}, {"atoms": "Si2–F4", "group": "F", "length_ang": 1.618, "bond_order": 0.62, "charge": -0.58, "hydrogen_bonds_accepted": 0, "angle_from_the_leaving_atom": 104}, {"atoms": "Si2–O9", "group": "OH₂", "length_ang": 2.258, "bond_order": 0.24, "charge": -0.74, "hydrogen_bonds_accepted": 0, "angle_from_the_leaving_atom": 175}]}, {"point": "intermediate 1", "what": "an adduct", "molecules": "SbSiH₃OF₃⁻ + H₃O⁺ + 2 H₂O", "free_energy_at_25_C_kJ_per_mol": {"ωB97M-V": 17.3, "PBE0-D3(BJ)": 14.0, "r²SCAN-D4": 7.9, "LC-ωPBE-D3(BJ)": 11.1, "CCSD(T)": 28.5, "ωB97M-V in C-PCM": 24.3}, "energy_without_thermal_terms_by_ωB97M-V_kJ_per_mol": -37.5, "centre": "Si2", "centre's_charge": 1.64, "centre's_neighbours": [{"atoms": "Si2–Sb5", "group": "SbH₂, which leaves", "length_ang": 2.601, "bond_order": 0.89, "charge": 0.1}, {"atoms": "Si2–F1", "group": "F", "length_ang": 1.648, "bond_order": 0.59, "charge": -0.61, "hydrogen_bonds_accepted": 0, "angle_from_the_leaving_atom": 120}, {"atoms": "Si2–F3", "group": "F", "length_ang": 1.738, "bond_order": 0.46, "charge": -0.63, "hydrogen_bonds_accepted": 1, "angle_from_the_leaving_atom": 91}, {"atoms": "Si2–F4", "group": "F", "length_ang": 1.717, "bond_order": 0.49, "charge": -0.65, "hydrogen_bonds_accepted": 0, "angle_from_the_leaving_atom": 91}, {"atoms": "Si2–O9", "group": "OH", "length_ang": 1.697, "bond_order": 0.66, "charge": -0.86, "hydrogen_bonds_accepted": 1, "angle_from_the_leaving_atom": 126}], "imaginary_modes_counted_as_real_per_cm": ["9i"]}, {"point": "saddle 2", "what": "Between the two ends of its descents, Si2–Sb5 breaks.", "unstable_mode_per_cm": "95i", "that_mode_mostly_changes": ["Si2–Sb5"], "free_energy_at_25_C_kJ_per_mol": {"ωB97M-V": 55.0, "PBE0-D3(BJ)": 51.4, "r²SCAN-D4": 45.7, "LC-ωPBE-D3(BJ)": 58.4, "CCSD(T)": 61.4, "ωB97M-V in C-PCM": 56.3}, "energy_without_thermal_terms_by_ωB97M-V_kJ_per_mol": 16.4, "centre": "Si2", "centre's_charge": 2.04, "centre's_neighbours": [{"atoms": "Si2–Sb5", "group": "SbH₂, which leaves", "length_ang": 3.416, "bond_order": 0.21, "charge": -0.44}, {"atoms": "Si2–F1", "group": "F", "length_ang": 1.598, "bond_order": 0.64, "charge": -0.57, "hydrogen_bonds_accepted": 0, "angle_from_the_leaving_atom": 79}, {"atoms": "Si2–F3", "group": "F", "length_ang": 1.597, "bond_order": 0.64, "charge": -0.57, "hydrogen_bonds_accepted": 0, "angle_from_the_leaving_atom": 79}, {"atoms": "Si2–F4", "group": "F", "length_ang": 1.611, "bond_order": 0.61, "charge": -0.59, "hydrogen_bonds_accepted": 0, "angle_from_the_leaving_atom": 179}, {"atoms": "Si2–O6", "group": "OH", "length_ang": 1.615, "bond_order": 0.8, "charge": -0.9, "hydrogen_bonds_accepted": 0, "angle_from_the_leaving_atom": 80}], "other_imaginary_modes_counted_as_real_per_cm": ["28i"]}, {"point": "intermediate 2", "what": "an intermediate with the bond broken and a new group on the centre", "molecules": "SiHOF₃ + SbH₂⁻ + H₃O⁺ + 2 H₂O", "free_energy_at_25_C_kJ_per_mol": {"ωB97M-V": 46.0, "PBE0-D3(BJ)": 41.4, "r²SCAN-D4": 28.9, "LC-ωPBE-D3(BJ)": 49.7, "CCSD(T)": 50.3, "ωB97M-V in C-PCM": 43.8}, "energy_without_thermal_terms_by_ωB97M-V_kJ_per_mol": 7.7, "centre": "Si2", "centre's_charge": 2.12, "centre's_neighbours": [{"atoms": "Si2–Sb5", "group": "SbH₂, which leaves", "length_ang": 4.468, "bond_order": 0, "charge": -0.46}, {"atoms": "Si2–F1", "group": "F", "length_ang": 1.592, "bond_order": 0.65, "charge": -0.57, "hydrogen_bonds_accepted": 0, "angle_from_the_leaving_atom": 128}, {"atoms": "Si2–F3", "group": "F", "length_ang": 1.59, "bond_order": 0.65, "charge": -0.57, "hydrogen_bonds_accepted": 0, "angle_from_the_leaving_atom": 125}, {"atoms": "Si2–F4", "group": "F", "length_ang": 1.588, "bond_order": 0.66, "charge": -0.57, "hydrogen_bonds_accepted": 0, "angle_from_the_leaving_atom": 76}, {"atoms": "Si2–O6", "group": "OH", "length_ang": 1.59, "bond_order": 0.84, "charge": -0.92, "hydrogen_bonds_accepted": 1, "angle_from_the_leaving_atom": 38}]}, {"point": "saddle 3", "what": "Between the two ends of its descents, H13 moves from O6 to Sb5, H14 moves from O7 to O6 and H15 moves from O9 to O7.", "unstable_mode_per_cm": "1094i", "that_mode_mostly_changes": ["O6–H13", "Sb5–H13"], "free_energy_at_25_C_kJ_per_mol": {"ωB97M-V": 52.1, "PBE0-D3(BJ)": 43.1, "r²SCAN-D4": 26.7, "LC-ωPBE-D3(BJ)": 53.2, "CCSD(T)": 57.3, "ωB97M-V in C-PCM": 50.3}, "energy_without_thermal_terms_by_ωB97M-V_kJ_per_mol": 20.6, "centre": "Si2", "centre's_charge": 2.1, "centre's_neighbours": [{"atoms": "Si2–Sb5", "group": "SbH₂, which leaves", "length_ang": 4.355, "bond_order": 0, "charge": -0.27}, {"atoms": "Si2–F1", "group": "F", "length_ang": 1.599, "bond_order": 0.64, "charge": -0.58, "hydrogen_bonds_accepted": 0, "angle_from_the_leaving_atom": 127}, {"atoms": "Si2–F3", "group": "F", "length_ang": 1.597, "bond_order": 0.64, "charge": -0.58, "hydrogen_bonds_accepted": 0, "angle_from_the_leaving_atom": 127}, {"atoms": "Si2–F4", "group": "F", "length_ang": 1.595, "bond_order": 0.64, "charge": -0.58, "hydrogen_bonds_accepted": 0, "angle_from_the_leaving_atom": 76}, {"atoms": "Si2–O6", "group": "OH", "length_ang": 1.577, "bond_order": 0.9, "charge": -0.97, "hydrogen_bonds_accepted": 1, "angle_from_the_leaving_atom": 38}], "other_changing_bonds": [{"atoms": "Sb5–H13", "length_ang": 2.057, "bond_order": 0.5}, {"atoms": "O6–H13", "length_ang": 1.201, "bond_order": 0.42}, {"atoms": "O7–H15", "length_ang": 1.421, "bond_order": 0.25}, {"atoms": "O9–H15", "length_ang": 1.068, "bond_order": 0.58}]}, {"point": "the products' complex", "molecules": "SiHOF₃ + SbH₃ + 3 H₂O", "free_energy_at_25_C_kJ_per_mol": {"ωB97M-V": -59.0, "PBE0-D3(BJ)": -50.9, "r²SCAN-D4": -65.8, "LC-ωPBE-D3(BJ)": -56.4, "CCSD(T)": -57.1, "ωB97M-V in C-PCM": -56.9}, "energy_without_thermal_terms_by_ωB97M-V_kJ_per_mol": -96.1, "centre": "Si2", "centre's_charge": 2.12, "centre's_neighbours": [{"atoms": "Si2–Sb5", "group": "SbH₃, which leaves", "length_ang": 4.416, "bond_order": 0, "charge": 0.37}, {"atoms": "Si2–F1", "group": "F", "length_ang": 1.589, "bond_order": 0.65, "charge": -0.57, "hydrogen_bonds_accepted": 0}, {"atoms": "Si2–F3", "group": "F", "length_ang": 1.589, "bond_order": 0.65, "charge": -0.57, "hydrogen_bonds_accepted": 0}, {"atoms": "Si2–F4", "group": "F", "length_ang": 1.591, "bond_order": 0.65, "charge": -0.57, "hydrogen_bonds_accepted": 0}, {"atoms": "Si2–O8", "group": "OH", "length_ang": 1.582, "bond_order": 0.86, "charge": -0.93, "hydrogen_bonds_accepted": 1}]}], "barrier": {"at_25_C_kJ_per_mol": {"ωB97M-V": 57.6, "PBE0-D3(BJ)": 62.2, "r²SCAN-D4": 55.1, "LC-ωPBE-D3(BJ)": 59.6, "CCSD(T)": 62.9, "ωB97M-V in C-PCM": 56.3}, "range_over_the_methods_kJ_per_mol": 7.8, "that_range_as_percent_of_ωB97M-V's_barrier": 14, "by_ωB97M-V_it_runs": "from the separate reactants to saddle 1", "its_parts_by_ωB97M-V_kJ_per_mol": {"energy_in_a_vacuum": 3.4, "the_continuum": 8.4, "zero_point_energy": 4.0, "thermal_enthalpy": 2.5, "minus_T_times_entropy": 39.3}, "the_same_rise_by_the_structures'_B3LYP-D4_kJ_per_mol": 67.8}, "rates": [{"celsius": 25, "barrier_by_ωB97M-V_kJ_per_mol": 57.6, "log10_of_the_rate_per_second_in_pure_water": {"ωB97M-V": 2.7, "PBE0-D3(BJ)": 1.9, "r²SCAN-D4": 3.1, "LC-ωPBE-D3(BJ)": 2.4, "CCSD(T)": 1.8, "ωB97M-V in C-PCM": 2.9}}, {"celsius": 80, "barrier_by_ωB97M-V_kJ_per_mol": 65.7, "log10_of_the_rate_per_second_in_pure_water": {"ωB97M-V": 3.2, "PBE0-D3(BJ)": 2.5, "r²SCAN-D4": 3.5, "LC-ωPBE-D3(BJ)": 2.9, "CCSD(T)": 2.4, "ωB97M-V in C-PCM": 3.3}}, {"celsius": 160, "barrier_by_ωB97M-V_kJ_per_mol": 77.4, "log10_of_the_rate_per_second_in_pure_water": {"ωB97M-V": 3.6, "PBE0-D3(BJ)": 3.1, "r²SCAN-D4": 3.9, "LC-ωPBE-D3(BJ)": 3.4, "CCSD(T)": 3.0, "ωB97M-V in C-PCM": 3.6}}], "other_minima": [{"point": "intermediate 3", "what": "an adduct", "molecules": "SbSiH₄OF₃ + 3 H₂O", "free_energy_at_25_C_kJ_per_mol": {"ωB97M-V": 17.1, "PBE0-D3(BJ)": 16.1, "r²SCAN-D4": 8.2, "LC-ωPBE-D3(BJ)": 11.8, "CCSD(T)": 24.8, "ωB97M-V in C-PCM": 16.4}, "energy_without_thermal_terms_by_ωB97M-V_kJ_per_mol": -27.1, "centre": "Si2", "centre's_charge": 1.64, "centre's_neighbours": [{"atoms": "Si2–Sb5", "group": "SbH₂, which leaves", "length_ang": 2.595, "bond_order": 0.92, "charge": 0.12}, {"atoms": "Si2–F1", "group": "F", "length_ang": 1.643, "bond_order": 0.59, "charge": -0.6, "hydrogen_bonds_accepted": 0, "angle_from_the_leaving_atom": 120}, {"atoms": "Si2–F3", "group": "F", "length_ang": 1.72, "bond_order": 0.47, "charge": -0.63, "hydrogen_bonds_accepted": 1, "angle_from_the_leaving_atom": 91}, {"atoms": "Si2–F4", "group": "F", "length_ang": 1.696, "bond_order": 0.51, "charge": -0.65, "hydrogen_bonds_accepted": 0, "angle_from_the_leaving_atom": 93}, {"atoms": "Si2–O6", "group": "OH₂", "length_ang": 1.736, "bond_order": 0.57, "charge": -0.73, "hydrogen_bonds_accepted": 0, "angle_from_the_leaving_atom": 128}], "imaginary_modes_counted_as_real_per_cm": ["8i"]}], "net_reaction": {"about": "That bond's reaction with the neutral reagent, between separate molecules in the continuum with no explicit water, each at 1 mol/L but for water, which is pure. Against eight measured equilibria, ωB97M-V's net reactions are 28 kJ/mol (109%) too favourable for the four in which HF replaces a borate's OH, and 6 (47%) off on average for the rest.", "smiles": "F[Si](F)(F)[SbH2] + O >> O[Si](F)(F)F + [SbH3]", "free_energy_at_25_C_kJ_per_mol": {"ωB97M-V": -83.3, "PBE0-D3(BJ)": -71.0, "r²SCAN-D4": -85.8, "LC-ωPBE-D3(BJ)": -77.2, "CCSD(T)": -85.4, "ωB97M-V in C-PCM": -95.0}, "energy_without_thermal_terms_by_ωB97M-V_kJ_per_mol": -66.1}, "other_saddles_or_held_points": {"about": "These are the structures' own B3LYP-D4 energies, with no thermal terms, above the reactants' complex. None is on the paths above.", "list": [{"between": ["the reactants' complex", "intermediate 3"], "is_a_saddle": true, "energy_kJ_per_mol": 2.2, "changing_bonds_ang": ["Si–O 2.20"]}, {"between": ["the products' complex", "an adduct"], "is_a_saddle": true, "energy_kJ_per_mol": 36.0, "changing_bonds_ang": ["Si–Sb 2.75"]}, {"between": ["the products' complex", "an intermediate with the bond broken and a new group on the centre"], "is_a_saddle": true, "energy_kJ_per_mol": 48.5, "changing_bonds_ang": ["Sb–H 2.07", "O–H 1.20"]}, {"between": ["the products' complex", "an intermediate with the bond broken and a new group on the centre"], "is_a_saddle": true, "energy_kJ_per_mol": 48.8, "changing_bonds_ang": ["Sb–H 2.13", "O–H 1.10", "O–H 1.34", "O–H 1.16"]}, {"between": ["intermediate 2", "an intermediate with the bond broken and a new group on the centre"], "is_a_saddle": true, "energy_kJ_per_mol": 49.5, "changing_bonds_ang": ["O–H 1.42", "O–H 1.07", "O–H 1.23", "O–H 1.18"]}, {"between": ["intermediate 1", "an adduct"], "is_a_saddle": true, "energy_kJ_per_mol": 63.3, "changing_bonds_ang": ["Sb–H 1.83", "O–H 1.43"]}, {"between": ["the products' complex", "intermediate 1"], "is_a_saddle": true, "energy_kJ_per_mol": 65.9, "changing_bonds_ang": ["Si–Sb 3.45", "O–H 1.35", "O–H 1.10"]}]}, "starts_in_the_search": 8074, "series": ["SiF₃ bound to a dopant, in which what changes is the group that leaves", "SiF₃–SbH₂ with each etchant"], "structures_ang": {"the separate cluster": ["F -0.429 0.576 -2.085", "Si 0.267 -0.113 -0.807", "F -0.232 -1.643 -0.877", "F 1.824 -0.198 -1.206", "Sb -0.158 1.145 1.396", "H -1.738 0.472 1.376", "H 0.466 -0.238 2.202"], "the reactants' complex": ["F -0.116 0.644 -1.590", "Si 1.440 0.950 -1.304", "F 1.930 1.385 -2.792", "F 1.493 2.369 -0.544", "Sb 2.892 -1.029 -0.539", "O -2.875 -0.889 -0.230", "O -2.093 1.403 1.066", "O -0.571 -2.175 0.567", "O 0.404 0.336 1.089", "H 4.204 -0.401 -1.455", "H 3.366 -0.130 0.841", "H -2.095 -1.445 0.018", "H -3.643 -1.341 0.152", "H -2.169 2.151 0.454", "H -2.475 0.631 0.578", "H -0.121 -1.333 0.818", "H -0.030 -2.535 -0.153", "H 0.920 0.592 1.868", "H -0.461 0.818 1.156"], "saddle 1": ["F 0.380 -0.456 1.284", "Si -0.128 -1.662 0.320", "F 0.482 -3.139 0.580", "F -0.326 -1.289 -1.242", "Sb -2.549 -1.949 1.222", "O -0.295 2.055 -1.162", "O 2.282 1.155 -1.087", "O -1.256 1.966 1.431", "O 2.029 -1.379 -0.285", "H -2.943 -2.966 -0.107", "H -3.051 -0.551 0.358", "H -0.819 1.404 -1.653", "H -0.670 2.044 -0.249", "H 2.756 1.694 -0.435", "H 1.357 1.513 -1.098", "H -0.736 1.223 1.779", "H -0.987 2.729 1.966", "H 2.297 -1.950 -1.022", "H 2.178 -0.441 -0.600"], "intermediate 1": ["F 3.213 -1.009 -1.339", "Si 1.938 -0.585 -0.385", "F 0.882 -0.899 -1.729", "F 3.020 -0.262 0.908", "Sb 0.724 -2.403 1.025", "O -1.733 0.732 1.876", "O -1.025 1.620 -0.434", "O -1.687 -0.157 -2.149", "O 1.504 1.053 -0.483", "H -0.839 -1.928 0.497", "H 0.614 -1.382 2.404", "H -1.173 -0.049 2.036", "H -1.530 1.341 2.605", "H -1.325 1.304 0.494", "H -0.017 1.466 -0.467", "H -2.324 -0.808 -1.813", "H -1.408 0.948 -1.115", "H -0.809 -0.595 -2.086", "H 1.974 1.613 0.155"], "saddle 2": ["F -2.763 -0.992 0.325", "Si -2.573 -0.762 1.894", "F -1.968 0.687 2.185", "F -4.102 -0.545 2.351", "Sb 0.663 -1.193 0.888", "O -2.145 -2.004 2.835", "O 2.962 0.224 -1.416", "O -0.713 1.688 -1.128", "O 1.469 1.954 -2.403", "H 1.534 -1.449 2.355", "H 0.718 -2.877 0.514", "H -0.553 0.963 -0.494", "H -1.220 -2.288 2.696", "H 2.131 1.219 -2.000", "H 3.206 -0.458 -2.065", "H 2.402 -0.250 -0.737", "H -1.447 1.378 -1.683", "H 1.837 2.836 -2.213", "H 0.562 1.870 -1.904"], "intermediate 2": ["F -2.685 0.830 -2.494", "Si -1.305 0.706 -1.709", "F -1.130 2.102 -0.969", "F -0.178 0.618 -2.824", "Sb 0.936 -3.027 -0.705", "O -1.324 -0.525 -0.703", "O -1.576 -0.044 2.022", "O 1.614 0.671 -0.167", "O 0.549 1.282 2.030", "H 1.431 -2.810 -2.348", "H 2.315 -2.124 -0.167", "H -2.361 0.496 2.209", "H -0.595 -1.283 -0.716", "H -1.640 -0.288 1.070", "H -0.357 0.741 2.076", "H 2.544 0.942 -0.241", "H 1.619 -0.307 -0.270", "H 1.029 1.026 1.134", "H 1.114 0.993 2.769"], "saddle 3": ["F -2.688 0.799 -2.558", "Si -1.338 0.672 -1.710", "F -1.172 2.100 -1.014", "F -0.181 0.586 -2.804", "Sb 0.788 -2.988 -0.688", "O -1.353 -0.534 -0.693", "O -1.507 -0.097 1.964", "O 1.712 0.741 -0.129", "O 0.553 1.293 2.048", "H 1.269 -2.789 -2.335", "H 2.138 -2.035 -0.167", "H -2.307 0.409 2.179", "H -0.545 -1.423 -0.717", "H -1.564 -0.298 0.993", "H -0.342 0.711 2.060", "H 2.648 1.000 -0.148", "H 1.712 -0.232 -0.250", "H 1.068 1.067 1.170", "H 1.108 1.019 2.800"], "the products' complex": ["F 3.090 0.305 0.325", "Si 2.321 -1.085 0.365", "F 2.173 -1.579 -1.139", "F 3.321 -2.123 1.040", "Sb 0.230 1.283 -2.721", "O -2.281 1.053 0.494", "O -0.102 1.050 2.087", "O 0.931 -1.025 1.116", "O -1.535 -1.497 -0.300", "H 0.558 1.089 -1.049", "H -1.308 1.972 -2.374", "H -2.076 1.611 -0.275", "H -0.682 -1.476 0.179", "H -0.375 0.941 3.011", "H -0.944 1.139 1.560", "H 0.529 -0.167 1.554", "H -1.287 -1.334 -1.225", "H -0.452 -0.293 -2.820", "H -2.112 0.134 0.172"], "intermediate 3": ["F 1.604 -2.481 -0.206", "Si 0.712 -1.196 -0.709", "F 1.868 -0.136 -0.002", "F -0.498 -2.235 -1.286", "Sb 1.122 -0.168 -3.055", "O -0.408 -0.660 0.503", "O 1.782 2.541 0.612", "O -0.171 1.312 2.033", "O -2.834 -1.444 0.743", "H 1.131 1.436 -2.445", "H -0.555 -0.080 -3.410", "H -1.371 -1.009 0.554", "H -0.263 0.148 1.161", "H 1.938 1.668 0.200", "H 1.455 3.103 -0.107", "H 0.189 1.074 2.902", "H 0.516 1.890 1.607", "H -3.326 -1.383 -0.092", "H -2.892 -2.379 0.998"]}, "run_times": ["search by a learned potential (OrbMol-v2) plus a model of solvation, 2 runs (12 to 19 atoms): 287 to 991 s each on 16 vCPUs (AMD EPYC, Intel Xeon).", "convergence of saddles, with the descents to their ends, by B3LYP-D4 in C-PCM water, in PySCF, 15 runs (19 atoms): 33 to 1,177 s each on 8 vCPUs (AMD EPYC, Intel Xeon).", "relaxation of the lowest candidates by B3LYP-D4 in C-PCM water, in PySCF, 8 runs (19 atoms): 54 to 2,412 s each on 8 vCPUs (AMD EPYC, Intel Xeon).", "vibrations by B3LYP-D4 in C-PCM water, in PySCF, 9 runs (19 atoms): 273 to 523 s each on 16 vCPUs (AMD EPYC, Intel Xeon).", "def2-TZVPD single points in PySCF, in four functionals in SMD water, and in ωB97M-V also in C-PCM and a vacuum, 18 runs (3 to 19 atoms): 18 to 682 s each on 4 vCPUs (AMD EPYC, Intel Xeon).", "search by a learned potential (OrbMol-v2) plus a model of solvation, 4 runs (3 to 7 atoms): 10 to 93 s each on 4 vCPUs (AMD EPYC).", "relaxation of the lowest candidates by B3LYP-D4 in C-PCM water, in PySCF, 5 runs (3 to 12 atoms): 12 to 133 s each on 4 vCPUs (AMD EPYC).", "vibrations by B3LYP-D4 in C-PCM water, in PySCF, 5 runs (3 to 12 atoms): 7 to 235 s each on 4 vCPUs (AMD EPYC, Intel Xeon)."]}